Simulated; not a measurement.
{"formula": "Mg2ZnMoO6", "space_group": "R3", "property": "infrared spectrum", "method": {"name": "r²SCAN, from the harmonic vibrations at Γ and the Born charges", "program": "dft", "known_error": "In our tests of r²SCAN on 200 measured infrared and Raman lines of 41 crystals, half of the frequencies were within 1.6% and nine in ten within 7%, soft ones worst, but no intensity was compared with a measurement."}, "notes": ["By symmetry, the optical modes are 9A + 9E, seen in both Raman and infrared spectra.", "Only a few kinds of bond are examined in naming a mode's motion, so it may also stretch others.", "The lines are at their harmonic, transverse frequencies. Stability away from Γ wasn't calculated. Intensities are areas, averaged over directions and for a mole of the formula as it's written. A relative one has the largest as 100. Brackets give the direction of the field that is absorbed. Only the main shares of the kinetic energy are given.", "The remaining notes are on the crystal's structure and ground state.", "The gap in r²SCAN is typically 20 to 30% too narrow, by our tests."], "values": {"infrared_active_lines": 18, "strongest_line_cm-1": 712, "its_intensity_km_per_mol": 2053, "total_intensity_km_per_mol": 8366, "highest_polar_longitudinal_frequency_cm-1": 844, "lines": [{"frequency_cm-1": 87, "symmetry": "A (∥ c)", "relative_intensity": 7, "raman_active": true, "kinetic_energy": "Zn 75%, O 18%"}, {"frequency_cm-1": 186, "symmetry": "E (⊥ c)", "relative_intensity": 11, "raman_active": true, "kinetic_energy": "O 47%, Zn 39%"}, {"frequency_cm-1": 222, "symmetry": "A (∥ c)", "relative_intensity": 1, "raman_active": true, "kinetic_energy": "Mg 72%, Mo 24%"}, {"frequency_cm-1": 225, "symmetry": "E (⊥ c)", "relative_intensity": 23, "raman_active": true, "kinetic_energy": "O 39%, Mo 33%, Mg 19%"}, {"frequency_cm-1": 282, "symmetry": "E (⊥ c)", "relative_intensity": 8, "raman_active": true, "kinetic_energy": "Mg 46%, O 38%, Zn 16%"}, {"frequency_cm-1": 304, "symmetry": "A (∥ c)", "relative_intensity": 12, "raman_active": true, "kinetic_energy": "O 77%, Mg 18%"}, {"frequency_cm-1": 309, "symmetry": "E (⊥ c)", "relative_intensity": 5, "raman_active": true, "kinetic_energy": "O 67%, Mg 32%"}, {"frequency_cm-1": 361, "symmetry": "E (⊥ c)", "relative_intensity": 37, "raman_active": true, "kinetic_energy": "O 51%, Mg 38%"}, {"frequency_cm-1": 372, "symmetry": "A (∥ c)", "relative_intensity": 32, "raman_active": true, "kinetic_energy": "O 75%, Mg 17%"}, {"frequency_cm-1": 385, "symmetry": "A (∥ c)", "relative_intensity": 6, "raman_active": true, "kinetic_energy": "Mg 62%, O 23%"}, {"frequency_cm-1": 424, "symmetry": "E (⊥ c)", "relative_intensity": 37, "raman_active": true, "kinetic_energy": "O 71%, Mg 24%"}, {"frequency_cm-1": 451, "symmetry": "A (∥ c)", "relative_intensity": 2, "raman_active": true, "kinetic_energy": "O 89%"}, {"frequency_cm-1": 459, "symmetry": "E (⊥ c)", "relative_intensity": 80, "raman_active": true, "kinetic_energy": "O 79%, Mg 20%"}, {"frequency_cm-1": 545, "symmetry": "A (∥ c)", "relative_intensity": 14, "raman_active": true, "kinetic_energy": "O 92%"}, {"frequency_cm-1": 610, "symmetry": "E (⊥ c)", "relative_intensity": 6, "raman_active": true, "kinetic_energy": "O 93%", "motion": "stretches Zn–O"}, {"frequency_cm-1": 617, "symmetry": "A (∥ c)", "relative_intensity": 14, "raman_active": true, "kinetic_energy": "O 94%", "motion": "stretches Mo–O and Zn–O"}, {"frequency_cm-1": 712, "symmetry": "E (⊥ c)", "relative_intensity": 100, "raman_active": true, "kinetic_energy": "O 83%, Mo 16%", "motion": "stretches Mo–O"}, {"frequency_cm-1": 812, "symmetry": "A (∥ c)", "relative_intensity": 12, "raman_active": true, "kinetic_energy": "O 98%", "motion": "stretches Mo–O"}]}, "structure": {"cell": {"a": 5.165, "c": 14.15}, "sites": [["Mg", "3a", 0, 0, 0], ["Mg", "3a", 0, 0, 0.4951], ["Zn", "3a", 0, 0, 0.7503], ["Mo", "3a", 0, 0, 0.2918], ["O", "9b", 0.021, 0.3426, 0.9049], ["O", "9b", 0.0477, 0.6746, 0.0602]], "relaxed_in": "r²SCAN", "starting_structure": "a calculated one from the Alexandria database"}, "ground_state": {"method": "r²SCAN", "program": "dft", "energy_above_hull_meV_per_atom": 47, "magnetic_order": "none"}, "notes_on_the_results": {"notes": ["The Born charges, as means over directions and each element's atoms, are 2.16 for Mg, 2.30 for Zn, 5.88 for Mo and −2.08 for O. A line's dipole needn't follow from the mean Born charges, since their principal values run from 1.23 to 2.79 for Mg and from −3.63 to −1.14 for O."]}, "run_times": {"this_property": ["r²SCAN DFPT Γ-point phonons, permittivity and Born charges with their ground state (10 atoms, 162 k-points, further k-points of its own for the field's response): 41 s on 16 vCPUs (Intel Xeon)."]}}